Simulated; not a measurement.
{"formula": "Rb2MnAlSe4", "space_group": "Fddd", "property": "magnetic ground state among collinear orders", "method": {"name": "r²SCAN+rVV10", "program": "dft", "known_error": "On metals of V to Ni other than oxides and halides in our tests, it told rightly whether a magnet has a net moment or is an antiferromagnet in 82 of 96, made strong magnets' net moments 14% too large on average, and gave moments to 13 of 22 that have no magnetic order. Its competing phases and elements may have used any of our builds. Put on one zero, their energies agreed within 0.13 meV per atom in nine of ten, but about one magnetic run in fifty ended in another state."}, "notes": ["The moments are spins alone, and a site's is that within a sphere whose radius is about 0.4 of its atom's shortest bond.", "The polarisation is averaged over about 0.1 eV.", "Without a U, r²SCAN+rVV10 can turn an insulating sulfide or selenide with moments into a metal, as r²SCAN did GaV₄S₈ in our tests, though most such metals had no gap in HSE06 either.", "r²SCAN+rVV10 can give a metal moments that are too large, or that the real one lacks, and can choose the wrong order."], "caution": "Some of these results are doubtful; see the notes after them.", "values": {"magnetic_order": "ferromagnetic", "kind_of_order_is_decided_in_this_method": false, "net_moment_μB_per_formula_unit": 4.0, "magnetisation_T": 0.19, "site_moments_μB": {"Mn": 3.74, "Se": -0.03}, "spin_polarisation_at_fermi_level_percent": 100, "whole_band_gap_of_the_insulating_spin_eV": 2.55, "list_of_orders": [{"order": "parallel spins", "energy_meV_per_magnetic_atom": 0}, {"order": "spins opposed in all of the Mn–Mn pairs at 6.03 Å and 3/4 at 6.92 Å", "energy_meV_per_magnetic_atom": 4.1}, {"order": "spins opposed in all of the Mn–Mn pairs at 6.03 Å and half at 6.92 Å", "energy_meV_per_magnetic_atom": 12.5}, {"order": "spins opposed in all of the Mn–Mn pairs at 6.03 Å and 1/4 at 6.92 Å", "energy_meV_per_magnetic_atom": 19.0}]}, "structure": {"origin_choice": 2, "cell": {"a": 6.031, "b": 13.902, "c": 23.176}, "sites": [["Rb", "16g", 0.125, 0.125, 0.3043], ["Mn", "8a", 0.125, 0.125, 0.125], ["Al", "8b", 0.125, 0.125, 0.625], ["Se", "32h", 0.1197, 0.2742, 0.8209]], "relaxed_in": "r²SCAN+rVV10", "starting_structure": "a calculated one from the Alexandria database"}, "ground_state": {"method": "r²SCAN+rVV10", "program": "dft", "energy_above_hull_meV_per_atom": 74}, "notes_on_the_results": {"notes": ["By their coarse meshes of k-points, the list's energies can be several meV off.", "The magnetic order is undecided, since the lowest states are too close to rank with confidence. One of them has opposed spins and no net moment, and the values are for another.", "This is the lowest state found from six collinear starts. The list's distances and energies, per Mn, are from rougher runs with fewer k-points, on the structure relaxed from parallel spins. With the two compared states relaxed and with the full k-points, the best other state lies 0.1 meV per Mn higher. The list leaves out further states, from +26 up.", "It is a half-metal, with its gap in the minority spin."]}}